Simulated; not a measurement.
{"subject": "A step of wet etching: the Si–H bond of Si–H at a corner of a ten-atom cage cut from silicon and capped with H, as on a (111) face, attacked in water by OH⁻, with 3 further water molecules", "context": "The cluster is a free molecule that stands for one site of silicon, with no lattice to hold it. The etchant is met in TMAH, KOH and ammonia baths. Clusters and etchants are crossed systematically, so this needn't be a workable etch, and one step's rate isn't a film's etch rate.", "cluster_smiles": "[SiH2]1[SiH]2[SiH2][SiH]3[SiH2][SiH]1[SiH2][Si:1]([H:2])([SiH2]2)[SiH2]3", "etchant_smiles": "[OH-:3]", "numbered_atoms": "1 is the centre, 2 leaves it, and 3 or an atom like it attacks. Protons on N, O, S and halogens are free to move, so the names are of the starting forms.", "total_charge": -1, "method": {"search": "A learned potential (OrbMol-v2), with a correction for the solvent that we fitted to DFT, searched at random for the complexes, intermediates and saddles, with protons passing directly or by way of the other molecules. It kept only paths on which the named etchant breaks the named bond, though a water may bind the centre too, and which leave the cluster's other bonds whole. So an attack by another of the molecules, on another bond or on a capping group may be faster. Most of that search ran on a quicker network that we taught to copy the potential, which then refined the lowest. All structures are closed shells, so no path by way of radicals, or of the solid's own electrons and holes, was searched.", "structures_and_vibrations": "B3LYP-D4 in PySCF, in a C-PCM continuum of water with SMD's radii (but at least 2 Å for metals), then converged the lowest candidates, followed each saddle downhill to both its ends by relaxations in short steps, and gave the vibrations, by differences of its forces. Its basis is def2-SVP on H to F, and def2-TZVP on heavier atoms without the main groups' f functions, with diffuse functions on N, chalcogens and halogens. Every structure, vibration and energy here is from DFT or beyond. ", "energies": "Final energies are single points by PySCF, in the def2-TZVPD basis with density fitting, in SMD's continuum of water at 25 °C, with SMD18's radii for Br and I and at least 2 Å for each metal. Elements past Kr have def2's scalar-relativistic core potentials, and there is no other relativity, no spin–orbit coupling and no counterpoise correction. The second continuum is C-PCM, with 1.2 times the van der Waals radii (1.32 Å for H, and at least 2.4 Å for metals) and no surface tensions. The values in a vacuum are on the same structures. There most ions with two or more negative charges don't bind their last electrons, which only the basis holds in. CCSD(T) is a composite estimate of its basis limit in a vacuum, with ωB97M-V's solvation energy added: Hartree–Fock in quadruple zeta, MP2's correlation extrapolated from triple and quadruple zeta (both by PySCF), and Psi4's DLPNO-CCSD(T) less its local MP2 in triple zeta, with its normal cut-offs, but for a tight one on pairs and looser ones on triples. The bases are jun-cc-pV(n+d)Z for H, B to F and Al to Cl, cc-pwCVnZ for the d block, and aug-cc-pwCVnZ less its highest diffuse shell for the heavier p block, with core potentials from Cu on. The d block's outer cores and the heavier p block's d shells are correlated, and other cores are frozen. On 14 small reactions of ours, the local approximation was 0.014 eV (0.6% of their mean size) from canonical CCSD(T) on average, and at most 0.04 eV (3%), and bound every complex a little too weakly.", "charges_and_bond_orders": "Charges, Wiberg's bond orders (both in intrinsic atomic orbitals) and frontier levels are ωB97M-V's in SMD. Atoms are numbered by their lines in that point's own structure, and angles are in degrees.", "free_energies": "A free energy adds to each method's energy the zero-point and thermal terms of a rigid rotor and harmonic oscillator, with Grimme's free-rotor entropy for soft modes, at 1 mol/L. Each state is the lowest arrangement that was found for it, with no symmetry number or entropy of conformers, so values are for one bond. Changes of conformer and of hydrogen bonds, the moves of protons away from an intermediate's centre or within the reactants' and products' complexes, and a metal's uptake of water are all taken to be fast.", "barriers_and_rates": "The barrier is the largest rise in free energy along the path, from the separate reactants, their complex, or any intermediate that is reached before that rise's top. B3LYP-D4, with estimated thermal terms, judges which minima off the path are so reached. But where such a minimum seemed deep enough to raise the barrier, and its way in lay within about 30 kJ/mol of that top, ωB97M-V at 25 °C settles it for all methods. Every method's barrier is along the path that is lowest by ωB97M-V, which needn't be its own lowest. Rates are Eyring's, with no tunnelling or recrossing. The continuum is that of pure water at 25 °C at every temperature, which is a rough stand-in for a hot or concentrated bath, and its own entropy is counted in the energy. Bringing molecules together costs a gas's entropy here, so a barrier from the separate reactants probably grows too fast with temperature, by roughly 15 kJ/mol in 100 K, and these rates give no reliable activation energy."}, "known_errors": "These calculations missed their check against measurements, in every method. On 31 measured rates of molecules in water, ωB97M-V's barriers are 13 kJ/mol (17%) off on average, which is over a hundredfold in rate. It orders 49 of 53 clearly different pairs of molecules' rates rightly, but its differences are about as far off as the measured ones are large. Against 19 etch rates of Si, Ge and their compounds, each taken as one site's barrier, it's 27 kJ/mol (30%) off, and orders only 16 of 21 clear pairs rightly, so it doesn't predict selectivities. Its 22 activation energies are 30 kJ/mol (51%) too low on average. No molecule tested an oxidation, fluoride's attack on Si, or any bond of Si or Ge but Si–O, and nothing tested HfO₂, ZrO₂, a low-k film or any III–V compound but AlN. For Si–Si and Si–H bonds, ωB97M-V's barriers are 4 kJ/mol (5%) off on average against five etch rates of silicon, in baths with no oxidant. Water's own path also runs in such a bath, so a barrier above water's doesn't mean that this etchant slows the step. In our own tests, three new searches in place of the one, with an earlier and less thorough way of following them up, moved 102 barriers by 4 kJ/mol (6%) on average, 13 of them by over 10, and by at most 26. Converging and vibrating the structures again in a triple-zeta basis on every atom moved 21 smaller cases' barriers by 1.2 kJ/mol (1.4%) on average, and by at most 4. The forces leave out the grid's response. Adding it, on a finer grid, moved 34 structures' free energies by 0.3 kJ/mol on average (0.4% of a typical barrier), and by at most 3.", "separate_reactants": {"about": "The zero of every level is the cluster alone at 1 mol/L, and the etchant together with its waters at 1 mol/L, each in the continuum.", "cluster": {"centre": "Si8", "centre's_charge": 0.03, "centre's_neighbours": [{"atoms": "Si8–H22", "group": "H, which leaves", "length_ang": 1.492, "bond_order": 0.96, "charge": -0.08}, {"atoms": "Si8–Si7", "group": "SiH₂(Si)", "length_ang": 2.347, "bond_order": 0.99, "charge": 0.24, "angle_from_the_leaving_atom": 110}, {"atoms": "Si8–Si9", "group": "SiH₂(Si)", "length_ang": 2.347, "bond_order": 0.99, "charge": 0.24, "angle_from_the_leaving_atom": 110}, {"atoms": "Si8–Si10", "group": "SiH₂(Si)", "length_ang": 2.347, "bond_order": 0.99, "charge": 0.24, "angle_from_the_leaving_atom": 110}], "highest_filled_eV": -9.508, "lowest_empty_eV": 0.382}, "etchant_with_its_waters": {"molecules": "OH⁻ + 3 H₂O", "highest_filled_eV": -9.85}}, "mechanism": "associative: the centre takes a new group, and the bond breaks afterwards", "lowest_path_found": [{"point": "the reactants' complex", "molecules": "Si₁₀H₁₆ + OH⁻ + 3 H₂O", "free_energy_at_25_C_kJ_per_mol": {"ωB97M-V": 29.8, "PBE0-D3(BJ)": 30.3, "r²SCAN-D4": 29.4, "LC-ωPBE-D3(BJ)": 30.6, "ωB97M-V in C-PCM": 39.4}, "energy_without_thermal_terms_by_ωB97M-V_kJ_per_mol": -24.3, "centre": "Si8", "centre's_charge": 0.03, "centre's_neighbours": [{"atoms": "Si8–H9", "group": "H, which leaves", "length_ang": 1.492, "bond_order": 0.95, "charge": -0.09}, {"atoms": "Si8–Si7", "group": "SiH₂(Si)", "length_ang": 2.348, "bond_order": 0.99, "charge": 0.24, "angle_from_the_leaving_atom": 109}, {"atoms": "Si8–Si10", "group": "SiH₂(Si)", "length_ang": 2.346, "bond_order": 0.99, "charge": 0.24, "angle_from_the_leaving_atom": 110}, {"atoms": "Si8–Si11", "group": "SiH₂(Si)", "length_ang": 2.346, "bond_order": 0.99, "charge": 0.24, "angle_from_the_leaving_atom": 110}]}, {"point": "saddle 1", "what": "Between the two ends of its descents, Si8–O14 forms.", "unstable_mode_per_cm": "109i", "that_mode_mostly_changes": ["Si8–O14"], "free_energy_at_25_C_kJ_per_mol": {"ωB97M-V": 60.0, "PBE0-D3(BJ)": 65.0, "r²SCAN-D4": 59.3, "LC-ωPBE-D3(BJ)": 68.9, "ωB97M-V in C-PCM": 56.6}, "energy_without_thermal_terms_by_ωB97M-V_kJ_per_mol": -8.1, "centre": "Si8", "centre's_charge": 0.16, "centre's_neighbours": [{"atoms": "Si8–H9", "group": "H, which leaves", "length_ang": 1.486, "bond_order": 0.94, "charge": -0.1}, {"atoms": "Si8–Si7", "group": "SiH₂(Si)", "length_ang": 2.341, "bond_order": 0.99, "charge": 0.24, "angle_from_the_leaving_atom": 117}, {"atoms": "Si8–Si10", "group": "SiH₂(Si)", "length_ang": 2.339, "bond_order": 0.99, "charge": 0.24, "angle_from_the_leaving_atom": 117}, {"atoms": "Si8–Si11", "group": "SiH₂(Si)", "length_ang": 2.402, "bond_order": 0.9, "charge": 0.15, "angle_from_the_leaving_atom": 98}, {"atoms": "Si8–O14", "group": "OH", "length_ang": 2.526, "bond_order": 0.11, "charge": -0.92, "hydrogen_bonds_accepted": 2, "angle_from_the_leaving_atom": 77}]}, {"point": "intermediate 1", "what": "an adduct", "molecules": "Si₁₀H₁₇O⁻ + 3 H₂O", "free_energy_at_25_C_kJ_per_mol": {"ωB97M-V": 27.6, "PBE0-D3(BJ)": 35.3, "r²SCAN-D4": 35.3, "LC-ωPBE-D3(BJ)": 48.7, "ωB97M-V in C-PCM": 23.7}, "energy_without_thermal_terms_by_ωB97M-V_kJ_per_mol": -44.4, "centre": "Si8", "centre's_charge": 0.52, "centre's_neighbours": [{"atoms": "Si8–H9", "group": "H, which leaves", "length_ang": 1.491, "bond_order": 0.9, "charge": -0.15}, {"atoms": "Si8–Si7", "group": "SiH₂(Si)", "length_ang": 2.853, "bond_order": 0.45, "charge": -0.13, "angle_from_the_leaving_atom": 78}, {"atoms": "Si8–Si10", "group": "SiH₂(Si)", "length_ang": 2.338, "bond_order": 0.97, "charge": 0.2, "angle_from_the_leaving_atom": 116}, {"atoms": "Si8–Si11", "group": "SiH₂(Si)", "length_ang": 2.34, "bond_order": 0.96, "charge": 0.19, "angle_from_the_leaving_atom": 114}, {"atoms": "Si8–O14", "group": "OH", "length_ang": 1.783, "bond_order": 0.5, "charge": -0.87, "hydrogen_bonds_accepted": 2, "angle_from_the_leaving_atom": 98}]}, {"point": "saddle 2", "what": "Between the two ends of its descents, Si8–H9 breaks, H34 moves from O12 to H9 and H36 moves from O15 to O12.", "unstable_mode_per_cm": "1261i", "that_mode_mostly_changes": ["O12–H34", "H9–H34"], "free_energy_at_25_C_kJ_per_mol": {"ωB97M-V": 98.5, "PBE0-D3(BJ)": 93.0, "r²SCAN-D4": 80.8, "LC-ωPBE-D3(BJ)": 107.8, "ωB97M-V in C-PCM": 90.7}, "energy_without_thermal_terms_by_ωB97M-V_kJ_per_mol": 41.8, "centre": "Si8", "centre's_charge": 0.54, "centre's_neighbours": [{"atoms": "Si8–H9", "group": "H₂, which leaves", "length_ang": 2.046, "bond_order": 0.21, "charge": -0.34}, {"atoms": "Si8–Si7", "group": "SiH₂(Si)", "length_ang": 2.352, "bond_order": 0.94, "charge": 0.19, "angle_from_the_leaving_atom": 82}, {"atoms": "Si8–Si10", "group": "SiH₂(Si)", "length_ang": 2.418, "bond_order": 0.82, "charge": 0.12, "angle_from_the_leaving_atom": 176}, {"atoms": "Si8–Si11", "group": "SiH₂(Si)", "length_ang": 2.351, "bond_order": 0.94, "charge": 0.21, "angle_from_the_leaving_atom": 82}, {"atoms": "Si8–O15", "group": "OH", "length_ang": 1.692, "bond_order": 0.71, "charge": -0.89, "hydrogen_bonds_accepted": 1, "angle_from_the_leaving_atom": 83}], "other_changing_bonds": [{"atoms": "H9–H34", "length_ang": 1.029, "bond_order": 0.44}, {"atoms": "O12–H34", "length_ang": 1.217, "bond_order": 0.43}]}, {"point": "the products' complex", "molecules": "Si₁₀H₁₅O⁻ + H₂ + 3 H₂O", "free_energy_at_25_C_kJ_per_mol": {"ωB97M-V": -56.7, "PBE0-D3(BJ)": -48.6, "r²SCAN-D4": -61.7, "LC-ωPBE-D3(BJ)": -49.5, "ωB97M-V in C-PCM": -58.1}, "energy_without_thermal_terms_by_ωB97M-V_kJ_per_mol": -90.4, "centre": "Si8", "centre's_charge": 0.61, "centre's_neighbours": [{"atoms": "Si8–H9", "group": "H₂, which leaves", "length_ang": 3.74, "bond_order": 0, "charge": -0.0}, {"atoms": "Si8–Si7", "group": "SiH₂(Si)", "length_ang": 2.364, "bond_order": 0.92, "charge": 0.16}, {"atoms": "Si8–Si10", "group": "SiH₂(Si)", "length_ang": 2.364, "bond_order": 0.92, "charge": 0.15}, {"atoms": "Si8–Si11", "group": "SiH₂(Si)", "length_ang": 2.364, "bond_order": 0.92, "charge": 0.15}, {"atoms": "Si8–O12", "group": "O", "length_ang": 1.62, "bond_order": 0.9, "charge": -1.01, "hydrogen_bonds_accepted": 3}], "imaginary_modes_counted_as_real_per_cm": ["49i"]}], "barrier": {"at_25_C_kJ_per_mol": {"ωB97M-V": 98.5, "PBE0-D3(BJ)": 93.0, "r²SCAN-D4": 80.8, "LC-ωPBE-D3(BJ)": 107.8, "ωB97M-V in C-PCM": 90.7}, "range_over_the_methods_kJ_per_mol": 27.0, "that_range_as_percent_of_ωB97M-V's_barrier": 27, "by_ωB97M-V_it_runs": "from the separate reactants to saddle 2", "its_parts_by_ωB97M-V_kJ_per_mol": {"energy_in_a_vacuum": -52.8, "the_continuum": 94.6, "zero_point_energy": -1.3, "thermal_enthalpy": -1.5, "minus_T_times_entropy": 59.5}, "the_same_rise_by_the_structures'_B3LYP-D4_kJ_per_mol": 108.3}, "rates": [{"celsius": 25, "barrier_by_ωB97M-V_kJ_per_mol": 98.5, "log10_of_the_rate_per_second_with_1_mol_per_L_of_etchant": {"ωB97M-V": -4.5, "PBE0-D3(BJ)": -3.5, "r²SCAN-D4": -1.4, "LC-ωPBE-D3(BJ)": -6.1, "ωB97M-V in C-PCM": -3.1}, "log10_of_the_dilute_rate_constant_from_the_separate_reactants_by_ωB97M-V_L_per_mol_s": -4.5}, {"celsius": 80, "barrier_by_ωB97M-V_kJ_per_mol": 109.4, "log10_of_the_rate_per_second_with_1_mol_per_L_of_etchant": {"ωB97M-V": -3.3, "PBE0-D3(BJ)": -2.5, "r²SCAN-D4": -0.7, "LC-ωPBE-D3(BJ)": -4.7, "ωB97M-V in C-PCM": -2.2}}], "net_reaction": {"about": "That bond's reaction with the neutral reagent, between separate molecules in the continuum with no explicit water, each at 1 mol/L but for water, which is pure. Against eight measured equilibria, ωB97M-V's net reactions are 28 kJ/mol (109%) too favourable for the four in which HF replaces a borate's OH, and 6 (47%) off on average for the rest.", "smiles": "O + [SiH2]1[SiH]2[SiH2][SiH]3[SiH2][SiH]1[SiH2][SiH]([SiH2]2)[SiH2]3 >> O[Si]12[SiH2][SiH]3[SiH2][SiH]([SiH2][SiH]([SiH2]3)[SiH2]1)[SiH2]2 + [H][H]", "free_energy_at_25_C_kJ_per_mol": {"ωB97M-V": -37.4, "PBE0-D3(BJ)": -30.8, "r²SCAN-D4": -42.5, "LC-ωPBE-D3(BJ)": -33.0, "CCSD(T)": -34.0, "ωB97M-V in C-PCM": -44.7}, "energy_without_thermal_terms_by_ωB97M-V_kJ_per_mol": -24.8}, "other_saddles_or_held_points": {"about": "These are the structures' own B3LYP-D4 energies, with no thermal terms, above the reactants' complex. None is on the paths above.", "list": [{"between": ["the products' complex", "an intermediate with the bond broken and a new group on the centre"], "is_a_saddle": true, "energy_kJ_per_mol": 39.0, "changing_bonds_ang": ["H–H 1.09", "O–H 1.16"]}, {"between": ["intermediate 1", "an intermediate with the bond broken and a new group on the centre"], "is_a_saddle": true, "energy_kJ_per_mol": 81.4, "changing_bonds_ang": ["Si–H 2.42"]}]}, "starts_in_the_search": 8641, "series": ["Si–H on cages cut from silicon, in which what changes is the site", "Si–H at a corner of a ten-atom cage cut from silicon and capped with H, as on a (111) face with each etchant"], "structures_ang": {"the separate cluster": ["Si 2.608 -0.470 -0.555", "Si 1.339 -1.629 1.045", "Si -0.480 -2.666 -0.016", "Si -1.821 -1.046 -1.058", "Si -0.543 0.114 -2.649", "Si 1.279 1.159 -1.601", "Si 0.479 2.664 0.014", "Si -0.793 1.516 1.619", "Si 0.545 -0.113 2.651", "Si -2.605 0.468 0.556", "H 3.126 -1.426 -1.574", "H 3.776 0.179 0.103", "H 2.189 -2.660 1.708", "H -1.287 -3.418 0.986", "H 0.016 -3.638 -1.030", "H -2.979 -1.706 -1.727", "H -0.052 -0.833 -3.688", "H -1.392 1.138 -3.322", "H 2.089 1.896 -2.615", "H -0.364 3.701 -0.643", "H 1.624 3.352 0.674", "H -1.299 2.478 2.642", "H -0.253 -0.840 3.678", "H 1.694 0.539 3.339", "H -3.433 -0.253 1.562", "H -3.466 1.494 -0.097"], "the reactants' complex": ["Si 1.138 -3.326 -1.885", "Si -0.461 -1.654 -2.279", "Si -2.297 -1.962 -0.851", "Si -1.594 -1.894 1.387", "Si 0.008 -3.570 1.752", "Si 1.855 -3.221 0.347", "Si 2.772 -1.103 0.770", "Si 1.167 0.569 0.392", "H 1.781 1.902 0.666", "Si 0.484 0.451 -1.849", "Si -0.637 0.199 1.847", "O -2.972 2.540 -0.694", "O 1.107 4.236 -1.354", "O 0.118 3.938 2.416", "O -1.071 4.152 0.096", "H 2.298 -3.136 -2.799", "H 0.551 -4.666 -2.164", "H -0.914 -1.719 -3.699", "H -2.944 -3.274 -1.135", "H -3.306 -0.894 -1.096", "H -2.765 -2.120 2.285", "H 0.443 -3.547 3.176", "H -0.584 -4.910 1.478", "H 2.884 -4.273 0.596", "H 3.246 -1.035 2.181", "H 3.949 -0.883 -0.116", "H -0.522 1.505 -2.148", "H 1.658 0.674 -2.738", "H -0.139 0.218 3.251", "H -1.664 1.262 1.707", "H -2.554 1.910 -1.298", "H 0.261 4.196 -0.792", "H 1.762 3.736 -0.846", "H -2.219 3.158 -0.397", "H 0.948 3.478 2.226", "H -1.438 5.047 0.055", "H -0.347 4.015 1.514"], "saddle 1": ["Si -1.376 -2.477 -0.089", "Si 0.148 -1.833 1.575", "Si -1.082 -1.094 3.431", "Si -2.336 0.784 2.800", "Si -3.875 0.083 1.176", "Si -2.693 -0.641 -0.717", "Si -1.421 1.169 -1.512", "Si 0.349 1.667 -0.062", "H 1.080 2.935 -0.317", "Si 1.568 -0.092 0.882", "Si -0.897 2.387 1.861", "O 1.426 -1.335 -2.689", "O 4.311 1.175 -1.771", "O 1.770 1.118 -2.078", "O 4.218 -1.523 -2.572", "H -0.677 -3.063 -1.264", "H -2.269 -3.535 0.467", "H 0.974 -3.014 1.968", "H -0.147 -0.741 4.538", "H -1.973 -2.180 3.930", "H -3.070 1.318 3.987", "H -4.734 -1.015 1.704", "H -4.775 1.210 0.797", "H -3.660 -1.065 -1.774", "H -2.343 2.344 -1.536", "H -1.023 0.912 -2.921", "H 2.234 0.422 2.116", "H 2.636 -0.650 0.016", "H 0.020 2.834 2.956", "H -1.738 3.582 1.536", "H 1.032 -1.384 -3.571", "H 1.511 -0.325 -2.480", "H 3.283 1.204 -1.878", "H 1.458 1.729 -2.760", "H 4.470 1.262 -0.820", "H 3.238 -1.569 -2.664", "H 4.365 -0.599 -2.268"], "intermediate 1": ["Si 3.426 0.560 1.408", "Si 2.186 -0.489 -0.285", "Si 1.487 1.114 -1.842", "Si 0.243 2.778 -0.761", "Si 1.535 3.729 0.951", "Si 2.007 2.055 2.519", "Si -0.012 0.890 2.894", "Si -1.595 -0.339 0.864", "H -2.397 -0.615 2.091", "Si 0.324 -1.641 0.574", "Si -1.751 1.862 0.084", "O -1.320 -4.171 -2.763", "O -1.712 -1.458 -2.870", "O -2.628 -1.185 -0.317", "O -2.857 -3.967 -0.369", "H 3.933 -0.490 2.340", "H 4.628 1.218 0.814", "H 3.048 -1.488 -0.989", "H 0.656 0.468 -2.903", "H 2.667 1.714 -2.529", "H -0.117 3.831 -1.761", "H 0.750 4.838 1.570", "H 2.762 4.350 0.368", "H 2.757 2.669 3.663", "H 0.384 -0.081 3.991", "H -0.818 1.896 3.694", "H 0.102 -2.795 -0.352", "H 0.708 -2.252 1.880", "H -2.253 2.759 1.166", "H -2.759 1.977 -1.021", "H -0.399 -4.347 -2.517", "H -2.036 -1.302 -1.945", "H -0.918 -0.908 -2.955", "H -1.373 -3.187 -2.857", "H -3.537 -0.848 -0.373", "H -2.330 -4.159 -1.174", "H -2.792 -2.989 -0.286"], "saddle 2": ["Si 0.873 3.224 1.521", "Si -1.410 2.817 1.180", "Si -1.900 3.518 -1.002", "Si -0.729 2.152 -2.505", "Si 1.577 2.388 -2.147", "Si 2.105 1.851 0.074", "Si 1.572 -0.395 0.528", "Si -0.628 -0.929 -0.107", "H 0.337 -2.261 -1.324", "Si -1.858 0.518 1.389", "Si -1.362 -0.090 -2.177", "O 0.169 -4.337 -0.512", "O -0.180 -3.069 3.032", "O 1.844 -4.365 1.565", "O -1.341 -2.325 0.529", "H 1.190 4.660 1.274", "H 1.253 2.920 2.930", "H -2.208 3.626 2.150", "H -3.362 3.407 -1.272", "H -1.517 4.946 -1.194", "H -1.050 2.555 -3.907", "H 2.325 1.494 -3.076", "H 1.997 3.788 -2.443", "H 3.566 2.071 0.296", "H 1.710 -0.580 2.004", "H 2.601 -1.266 -0.106", "H -1.604 0.168 2.822", "H -3.336 0.364 1.203", "H -2.855 -0.138 -2.209", "H -0.887 -0.884 -3.344", "H 0.067 -4.972 -1.237", "H 0.585 -3.517 2.606", "H -0.696 -2.744 2.266", "H 0.319 -3.247 -1.033", "H 1.281 -4.419 0.740", "H -1.007 -3.173 0.148", "H 2.561 -3.755 1.337"], "the products' complex": ["Si 0.583 -3.478 -1.577", "Si 2.150 -2.203 -0.386", "Si 3.067 -0.603 -1.835", "Si 1.367 0.810 -2.619", "Si -0.201 -0.478 -3.795", "Si -1.132 -2.082 -2.360", "Si -2.157 -1.004 -0.542", "Si -0.648 0.316 0.711", "H 1.751 2.415 2.668", "Si 1.090 -1.125 1.412", "Si 0.319 1.859 -0.797", "O -1.380 1.053 1.955", "O -1.197 3.691 2.161", "O -3.998 0.817 2.268", "O -0.488 0.622 4.414", "H 0.011 -4.534 -0.694", "H 1.246 -4.163 -2.722", "H 3.236 -3.097 0.116", "H 3.741 -1.278 -2.981", "H 4.099 0.198 -1.117", "H 1.956 1.832 -3.535", "H -1.277 0.403 -4.333", "H 0.452 -1.147 -4.955", "H -2.133 -2.898 -3.110", "H -3.272 -0.160 -1.066", "H -2.782 -2.044 0.327", "H 2.123 -0.367 2.176", "H 0.559 -2.171 2.335", "H -0.721 2.788 -1.328", "H 1.333 2.705 -0.102", "H -4.391 1.192 1.467", "H -0.271 3.850 2.394", "H 1.689 2.815 3.313", "H -1.260 2.695 2.077", "H -3.009 0.912 2.132", "H -0.820 0.780 3.482", "H 0.366 1.077 4.443"]}, "run_times": ["search by a learned potential (OrbMol-v2) plus a model of solvation (37 atoms): 1,228 s on 32 vCPUs (AMD EPYC).", "convergence of saddles, with the descents to their ends, by B3LYP-D4 in C-PCM water, in PySCF, 4 runs (37 atoms): 1,339 to 2,059 s each on 16 vCPUs (AMD EPYC).", "relaxation of the lowest candidates by B3LYP-D4 in C-PCM water, in PySCF, 5 runs (26 to 37 atoms): 52 to 1,814 s each on 16 vCPUs (AMD EPYC, Intel Xeon).", "vibrations by B3LYP-D4 in C-PCM water, in PySCF, 12 runs (26 to 37 atoms): 543 to 1,615 s each on 32 vCPUs (AMD EPYC, Intel Xeon).", "search by a learned potential (OrbMol-v2) plus a model of solvation, 3 runs (11 to 27 atoms): 37 to 298 s each on 16 vCPUs (AMD EPYC).", "relaxation of the lowest candidates by B3LYP-D4 in C-PCM water, in PySCF, 3 runs (2 to 11 atoms): 12 to 108 s each on 4 vCPUs (AMD EPYC).", "vibrations by B3LYP-D4 in C-PCM water, in PySCF, 3 runs (2 to 11 atoms): 4 to 101 s each on 4 vCPUs (AMD EPYC).", "search by a learned potential (OrbMol-v2) plus a model of solvation, 2 runs (2 to 3 atoms): 10 to 13 s each on 4 vCPUs (AMD EPYC).", "def2-TZVPD single points in PySCF, in four functionals in SMD water, and in ωB97M-V also in C-PCM and a vacuum, 6 runs (27 to 37 atoms): 598 to 2,147 s each on 8 vCPUs (AMD EPYC, Intel Xeon).", "def2-TZVPD single points in PySCF, in four functionals in SMD water, and in ωB97M-V also in C-PCM and a vacuum, 4 runs (2 to 26 atoms): 5 to 874 s each on 4 vCPUs (AMD EPYC)."]}